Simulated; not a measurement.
{"formula": "GeO2", "crystal": "rutile GeO2", "space_group": "P4_2/mnm", "property": "how much a point defect lowers the lattice thermal conductivity", "of": {"defect": "H on O's site", "site": "4f (0.3057, 0.3057, 0)", "charge": 1, "unpaired_electrons": 0, "masses_amu": {"H": 1.0, "O": 16.0}, "1e20_per_cm3_as_percent_of_the_atoms": 0.094}, "method": {"programs": "VASP 6.6.1, with our own scripts for the relaxations and force constants", "steps": ["The defect's spin and starting structure were taken from a separate search of ours in VASP, among several structures.", "The aim was to relax it in r²SCAN in supercells of 72 and 192 sites, and in HSE06 and PBEsol in 72, in a uniform background charge, and to take its force constants from moving the nearby atoms by ±0.02 Å, for its scattering of phonons. The runs have a cutoff of 420 eV and one k-point, away from Γ."], "sites_in_the_supercells": {"small": 72, "large": 192}}, "no_result": "Its force constants in r²SCAN, in the large supercell, leave one distortion unstable, but relaxing along that gained under 1 meV. So either its well is too flat for these force constants to resolve, or the single k-point has softened it, and no harmonic scattering rates can be given.", "structure": {"host": {"cell_in_Å": {"r²SCAN": {"a": 4.421, "c": 2.888}, "HSE06": {"a": 4.417, "c": 2.879}, "PBEsol": {"a": 4.449, "c": 2.909}}, "sites_in_r²SCAN": [["Ge", "2a", 0.0, 0.0, 0.0], ["O", "4f", 0.3057, 0.3057, 0.0]], "starting_structure": "a measured one from the Crystallography Open Database"}}, "notes": ["VASP prints its BRMIX warning once in a charged cell's first, rough run, since that starts from neutral atoms' density. That one is harmless."], "run_times": ["r²SCAN relaxation in VASP (72 atoms): 378 s on 16 vCPUs (AMD EPYC).", "r²SCAN force constants in VASP, 2 runs (72 atoms): 926 to 2,165 s each on 16 vCPUs (AMD EPYC, Intel Xeon).", "the change in the force constants, and the supercell's stability, 4 runs: 1 to 2 s each on 4 vCPUs (AMD EPYC, Intel Xeon).", "r²SCAN relaxation in VASP, 2 runs (192 atoms): 705 to 1,387 s each on 32 vCPUs (AMD EPYC, Intel Xeon).", "r²SCAN force constants in VASP, 4 runs (192 atoms): 1,170 to 1,872 s each on 32 vCPUs (AMD EPYC, Intel Xeon).", "HSE06 relaxation in VASP (72 atoms): 922 s on 16 vCPUs (AMD EPYC).", "HSE06 force constants in VASP, 2 runs (72 atoms): 976 to 2,740 s each on 16 vCPUs (AMD EPYC, Intel Xeon).", "PBEsol relaxation in VASP (72 atoms): 93 s on 16 vCPUs (Intel Xeon).", "PBEsol force constants in VASP (72 atoms): 463 s on 16 vCPUs (AMD EPYC)."]}